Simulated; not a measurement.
{"formula": "Hf2Ag3", "space_group": "P4/nmm", "property": "magnetic moments under pressure", "method": {"name": "r²SCAN, from cells of slightly less and more volume with the shape and atoms relaxed, at 0 K", "program": "dft", "known_error": "In our tests of r²SCAN on three strongly magnetic metals, the net moment's fall with pressure was within 12% of the measured one in two of them, but three times too small in YFe₂, and in 29 crystals whose d ln m/d ln V was 1 or more, another meta-GGA found no magnetic order in half, and typically differed by a factor of two in the rest."}, "notes": ["The values leave out spin–orbit coupling.", "The remaining notes are on the crystal's structure and ground state.", "r²SCAN can give a metal moments that are too large, or that the real one lacks, and can choose the wrong order."], "caution": "The crystal's structure or ground state is in some doubt; see the notes after the results.", "structure": {"origin_choice": 2, "cell": {"a": 3.476, "c": 15.537}, "sites": [["Hf", "2c", 0.25, 0.25, 0.059], ["Hf", "2c", 0.25, 0.25, 0.6465], ["Ag", "2c", 0.25, 0.25, 0.2552], ["Ag", "2c", 0.25, 0.25, 0.4543], ["Ag", "2c", 0.25, 0.25, 0.8388]], "relaxed_in": "r²SCAN", "starting_structure": "a guess, made by putting other elements into a structure that a learned potential had relaxed, and scaling its cell"}, "values": {"log_moment_slope_with_log_volume": 0.56, "hydrostatic_bulk_modulus_GPa": 129}, "ground_state": {"method": "r²SCAN", "program": "dft", "energy_above_hull_meV_per_atom": 42, "magnetic_order": "antiferromagnetic", "kind_of_order_is_decided_in_this_method": false}, "notes_on_the_results": {"notes": ["With 2% less and more volume (steps of 0.02 in ln V), and the shape and atoms relaxed, in the same magnetic order, the pressure changes by +2.71 and −2.46 GPa, which is a bulk modulus of 129 GPa. Each 1% of volume changes a by 0.33% and c by 0.34%.", "The integral of the spin density's size, which is 0.10 μB per atom, changes by −1.07% when squeezed and by +1.17% when stretched, so d ln m/d ln V is 0.56.", "The remaining notes are on the crystal's structure and ground state.", "The magnetic order is undecided, since the lowest states are too close to rank with confidence."]}, "run_times": {"this_property": ["r²SCAN relaxation in a fixed cell, 7 runs (20 atoms, 242 k-points, spin-polarised): from 25 s (1 step) to 2.4 min (3 steps) on 16 vCPUs, summing to 8.6 min."]}}